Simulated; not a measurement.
{"formula": "K2MnH9", "space_group": "P-62m", "property": "band gap", "method": {"name": "HSE06, without phonons or spin–orbit coupling, but for the values that name the coupling", "program": "dft", "known_error": "In our tests on eight compounds of Cr, Fe, Co or Ni without moments, HSE06's gap was always wider than the measured one, by 0.5 to 2.3 eV, about as much as it lay above plain r²SCAN's."}, "values": {"band_gap_eV": 5.35, "gap_type": "indirect", "valence_top_at": "A", "conduction_bottom_at": "Γ", "least_direct_gap_eV": 5.45, "least_direct_gap_at": "A", "band_gap_with_spin_orbit_eV": 5.35}, "structure": {"cell": {"a": 9.196, "c": 5.371}, "sites": [["K", "3f", 0.4089, 0, 0], ["K", "3g", 0.7385, 0, 0.5], ["Mn", "1a", 0, 0, 0], ["Mn", "2d", "1/3", "2/3", 0.5], ["H", "3f", 0.8348, 0, 0], ["H", "6i", 0.1203, 0, 0.1981], ["H", "6k", 0.1535, 0.5219, 0.5], ["H", "12l", 0.2307, 0.6922, 0.2952]], "relaxed_in": "r²SCAN", "starting_structure": "a guess, made by putting other elements into another crystal's structure, and relaxing or resizing it with learned potentials"}, "ground_state": {"method": "r²SCAN", "program": "dft", "energy_above_hull_meV_per_atom": 0, "band_gap_eV": 4.35, "magnetic_order": "none"}, "notes_on_the_results": {"notes": ["Spin–orbit coupling doesn't change the gap in r²SCAN on this structure, and so is taken not to change HSE06's."]}, "run_times": {"this_property": ["HSE06 single point with band energies (36 atoms, 16 k-points, bands at 2 k-points): 31 s on 16 vCPUs (Intel Xeon).", "r²SCAN+SOC single point with band energies (36 atoms, 45 k-points, with a search for the band edges over many further k-points): 59 s on 16 vCPUs (Intel Xeon).", "Together these used 24 vCPU-minutes.", "Of these, the runs added for a study of the band edges with spin–orbit coupling (methods run: r²SCAN+SOC) used 16 vCPU-minutes.", "A calculation may also rest on runs that weren't added for it."]}}